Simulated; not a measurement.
{"formula": "MnPd4Au3", "space_group": "I4/mmm", "property": "optical response and colour of a metal", "method": {"name": "r²SCAN", "program": "dft", "known_error": "In our tests on 21 metals, its reflectance near 633 nm missed the measured one by 4 percentage points in the median, but by 19 to 28 in copper, TiN and AuAl₂, and in an earlier test by 38 in VN."}, "notes": ["The spectrum is that of independent particles, without local fields or spin–orbit coupling. The free electrons' damping isn't calculated, but taken as 0.1 eV. The transitions between bands are smeared by 0.1 eV, and their lifetimes, which would smooth peaks and dips, are left out.", "A reflectance is a flat surface's at normal incidence, and the colour is that of its mirror reflection in daylight. They and ε are means over polarisations. The film is free-standing and has that mean ε, and the sunlight is AM1.5G. The sphere is far smaller than the wavelength, and a value for a range is a mean over photon energy.", "r²SCAN puts the filled d bands of Au too high, so any transitions from them begin too low, in a true metal by some tenths of an eV. These are the figures of the magnetic order that is given, and can change much with that order. The plasma energy and colour can be far off if the moments are false.", "The lowest plasmon is taken as the first energy at which ε₁ rises through zero with an ε₂ under 2, or under 5 if that zero is sharp. The strongest peak of energy loss can lie far higher. Over 8 eV ε₁ often grazes zero, so the plasmon can be many eV wide, and another zero could have counted. Its energy hasn't been tested against measurement.", "The remaining notes are on the crystal's structure and ground state.", "A non-collinear magnetic order, of which none was calculated, may be lower.", "r²SCAN can give a metal moments that are too large, or that the real one lacks, and can choose the wrong order."], "caution": "The crystal's structure or ground state is in some doubt; see the notes after the results.", "values": {"unscreened_plasma_energy_of_free_electrons_eV": 5.34, "polarisation_of_plasmon_and_onset": "none, as they are those of the mean ε", "lowest_plasmon_eV": 23.92, "interband_onset_eV": null, "reflectance_percent": {"450 nm": 57, "550 nm": 58, "633 nm": 60, "650 nm": 60}, "permittivity_at_633_nm": {"ε1": -5.8, "ε2": 20}, "interband_ε2": {"0.5 eV": 46, "0.75 eV": 44, "1 eV": 32, "1.25 eV": 27, "1.5 eV": 24, "2 eV": 19, "3 eV": 12, "5 eV": 4.9}, "plasmonic_quality_−ε1/ε2_at_633_nm": 0.29, "colour_CIELAB": {"L*": 81, "a*": 1, "b*": 1, "C*": 1}, "sunlight_absorbed_by_an_opaque_piece_percent": 36, "daylight_through_a_10_nm_film_percent": 23, "width_of_hyperbolic_range_eV": 0.0, "absorption_of_a_small_sphere_in_water_um2_per_um3": {"400 to 700 nm": 17, "700 to 1350 nm": 5.1}, "mean_interband_ε2_from_800_to_2500_nm": 34}, "structure": {"cell": {"a": 4.048, "c": 15.467}, "sites": [["Mn", "2a", 0, 0, 0], ["Pd", "8g", 0, 0.5, 0.1213], ["Au", "2b", 0, 0, 0.5], ["Au", "4e", 0, 0, 0.2511]], "relaxed_in": "r²SCAN", "starting_structure": "a calculated one from the Alexandria database"}, "ground_state": {"method": "r²SCAN", "program": "dft", "energy_above_hull_meV_per_atom": 6, "magnetic_order": "ferromagnetic", "kind_of_order_is_decided_in_this_method": false}, "notes_on_the_results": {"notes": ["The free electrons' plasma energy is 5.34 eV (5.4 across c and 5.3 along c). The mean ε₁ first rises through zero at 6.84 eV, but with an ε₂ of 3.6 that is too damped to count as a plasmon. With such a loss a zero counts only if its width is under a fifth of its energy, and this one's width is more than that energy. The lowest zero that is sharp, or has little loss, is the plasmon at 23.92 eV. Along no principal axis does ε₁ rise through zero within 10% of 23.92 eV, so that plasmon belongs to the mean ε alone.", "The mean ε₂ of the transitions between bands is already over 1 at 0.3 eV, the lowest energy that is looked at, so no onset is given. A clear window, in which it stays under 1 just above the plasmon, is looked for only where the plasmon lies under 5 eV.", "The absorption of a small sphere of it in water has no strong, clear peak between 0.5 and 5 eV, but rises to 95 μm² per μm³ by 5 eV. The sphere's plasmon needs ε₁ near −3.5 and a small ε₂.", "From 7.12 eV to 7.45 eV, ε₁ is negative for one polarisation and positive for another. But to count as hyperbolic it has to be larger in size than ε₂ in both, and no such range is 0.05 eV wide. Within that stretch it comes nearest at 7.24 eV, where ε is −0.08 + 3.5i across c and 0.17 + 3.2i along c.", "The remaining notes are on the crystal's structure and ground state.", "The magnetic order is undecided, since the lowest states are too close to rank with confidence."]}, "run_times": {"this_property": ["r²SCAN single point with independent-particle optics (8 atoms, 800 k-points, 400-point k-mesh for the optics, 139 bands, k·p interpolation between the k-points, spin-polarised): 2.8 min on 4 vCPUs (AMD EPYC)."]}}